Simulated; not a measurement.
{"formula": "SrInPuO6", "space_group": "P-31c", "property": "band gap", "method": {"name": "HSE06, without phonons or spin–orbit coupling", "program": "dft", "known_error": "We have no test on such magnets, and in our tests on four magnetic dioxides of actinides HSE06 missed the measured gap by 0.3 eV on average."}, "notes": ["Spin–orbit coupling, which is left out, splits a partly filled f shell, and may change this gap markedly.", "The remaining notes are on the crystal's structure and ground state.", "A partly filled 5f shell has several states in r²SCAN, and a calculation can end in one that is up to 0.1 eV per atom above the lowest, with another gap and another ranking of the magnetic orders.", "r²SCAN puts the filled 5f levels of plutonium too high and the empty ones too low, so the real gap may be much wider than r²SCAN's, as it was by 1.5 to 2 eV in our tests of three dioxides.", "r²SCAN can choose the wrong magnetic order, or give one to a crystal that really has none."], "caution": "The crystal's structure or ground state is in some doubt; see the notes after the results.", "structure": {"cell": {"a": 5.519, "c": 10.649}, "sites": [["Sr", "2b", 0, 0, 0], ["In", "2c", "1/3", "2/3", 0.25], ["Pu", "2d", "2/3", "1/3", 0.25], ["O", "12i", 0.0232, 0.3749, 0.6444]], "relaxed_in": "r²SCAN", "starting_structure": "a calculated one from the Alexandria database"}, "values": {"band_gap_eV": 3.04, "gap_type": "direct", "valence_top_at": "Γ", "conduction_bottom_at": "Γ", "least_direct_gap_eV": 3.04, "band_gap_with_spin_orbit_eV": null}, "ground_state": {"method": "r²SCAN", "program": "dft", "energy_above_hull_meV_per_atom": 124, "band_gap_eV": 1.9, "band_gap_with_spin_orbit_eV": 1.57, "magnetic_order": "ferromagnetic", "kind_of_order_is_decided_in_this_method": false}, "notes_on_the_results": {"notes": ["Both edges belong to the majority spin.", "HSE06 with spin–orbit coupling isn't set up here for magnets. The change that the coupling makes in r²SCAN would leave a gap of 2.71 eV, but what it does to this partly filled shell there needn't hold in HSE06.", "The remaining notes are on the crystal's structure and ground state.", "The ground state's moments on plutonium are the spins alone, without the orbital moments that spin–orbit coupling brings. The real moments on plutonium, and their order, may be quite different, or they may vanish.", "The magnetic order is undecided, since the lowest states are too close to rank with confidence.", "The gap depends on the order: in r²SCAN and on the same k-points, another state, with opposed spins and no net moment, has a gap that is 0.06 eV wider."]}, "run_times": {"this_property": ["HSE06 single point with band energies, 2 runs (18 atoms, 32 k-points, bands at 1 k-point, spin-polarised): 1.7 to 2.0 min each on 16 vCPUs (Intel Xeon).", "PBEsol+U single point, 2 runs (18 atoms, 12 k-points, spin-polarised): 18 to 20 s each on 4 vCPUs (Intel Xeon).", "PBEsol+U search for the lowest filling of the orbitals (18 atoms, 12 k-points, spin-polarised, light settings): 96 s on 4 vCPUs (Intel Xeon).", "Together these used 68 vCPU-minutes."]}}